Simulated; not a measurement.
{"what": "Decomposition of Co(acac)2 in the gas", "formula": "CoC10H14O4", "abbreviations": {"acac": "acetylacetonate, C5H7O2"}, "about": "The first step by which one uncharged molecule falls into two, in the gas, which competes with atomic layer deposition. Routes of several steps, chains of radicals, reactions between molecules and those on surfaces weren't searched, and any of them can be far faster. The molecule is a precursor, a co-reactant or a possible by-product of a cycle that deposits a conductor, and may never have been made. Formulas show which atoms are joined, and no multiple bonds.", "method": {"program": "The DFT code, in Gaussian basis sets, with all electrons and scalar relativity (X2C), but for the values that are marked as in plane waves.", "search": "The learned potential OrbMol-v2 searched each species' shapes, conformers and spins. It also ranked the breaking of every bond outside a ring, and the usual eliminations, in which an atom or group moves through a ring of up to six to another that then leaves. It sought the saddles of up to six with low products. DFT followed the loss of each ligand from a metal, and what the potential found likeliest of the rest. Retro-ene steps, those that break two bonds of a ring, and most within one alkyl group weren't searched.", "structures": "The lowest few forms of each low spin, and the saddles, were relaxed in PBE0-D3(BJ), which also gave the harmonic vibrations. That used x2c-TZVPPall on C and H, and the energies' basis on other atoms.", "energies": "Single points on those structures, each with a search for lower electronic states, in x2c-TZVPPall (quadruple zeta from K on) with added diffuse functions, and with no counterpoise correction. Open shells are unrestricted, and so is a singlet where that lowers it. Each species has the spin that is lowest in ωB97M-V, which is the main method, and a saddle has the molecule's. ωB97M(2) is a double hybrid, which can fail badly for a partly filled d shell.", "plane_waves": "Four functionals that are used on metals' surfaces are shown for comparison, and enter no rate. They are PAW single points on the same structures and spins, with 10 Å or more between periodic images, and cutoffs centred on 510 or 570 eV. RPBE has no dispersion, and optB88-vdW is close kin to rev-vdW-DF2, so their agreement shows little.", "thermal_terms": "An ideal gas of rigid rotors with unscaled harmonic vibrations, in one conformer. The entropy of modes under about 100 cm⁻¹ is damped by Grimme's formula. All the methods share these terms, and the spin–orbit shift.", "charges_and_bond_orders": "Intrinsic charges come from the DFT code's own form of intrinsic atomic orbitals, and bond orders are Wiberg–Mayer indices in similar orbitals.", "rates": "A channel with a saddle has transition-state theory's rate, with no tunnelling. One without is a rough ceiling, as no path was calculated: the equilibrium constant, times the rate at which its products would rejoin at every collision of hard spheres 5 Å across. That ceiling and kT/h cap every channel. A barrier to rejoining, a change of spin or the need to line up can make the real rate lower by powers of ten. Each is then slowed to 100 Pa of N2 by Lindemann and Hinshelwood's formula, with strong collisions and harmonic states. They're forward rates alone, and an error of 10 kJ/mol changes one 8-fold at 300 °C. The shared entropies' error can be tenfold too, and isn't in the spread."}, "check_against_measurements": "A check on 9 measured activation energies (of β-hydride elimination from alkyls of B, Al and Ga, and of the decay of SiH4, Si2H6 and GeH4) missed its marks, as only 5 gave a saddle in PBE0. With ωB97M-V added for such saddles, 9 of the same cases give one, and ωB97M-V is off by a mean of 10 kJ/mol (6.3%), and most on Si2H6, whose saddle lies under its products. Its changes between like molecules are 83% off, and too few are clear for a verdict. On 36 measured main-group bond enthalpies (nearly all to H, halogens or alkyls, and none of them to Ga or In), ωB97M-V is off by a mean of 10 kJ/mol (3.1%), and passes the marks that were set beforehand. On 30 measured transition metals' bond enthalpies (nearly all to F, Cl or methyl, and none of them to Zr or Hf), ωB97M-V is off by a mean of 18 kJ/mol (4.8%), and passes the marks that were set beforehand. Those had too few cases like this molecule's fastest channel to check it. Against 5 measured rates of silanes' and aluminium alkyls' eliminations at high pressure, the rates were off by a mean factor of 18.1 in ωB97M-V, 19.8 in PBE0-D3(BJ) and 86.0 in r²SCAN-D4. As free-energy barriers, in ωB97M-V, 8 differences between them of over 0.2 eV (0.68 on average) were 29% off, and 100% had the right sign. So ωB97M-V missed our pass mark (tenfold, with differences under 50% off and 85% right in sign). No transition metal's rate was checked, nor the slowing at low pressure.", "searched": {"starts_of_the_molecule": 74, "channels_ranked_by_the_learned_potential": 8, "saddles_sought": 1, "saddles_that_it_found": 1}, "doubts": ["Some of these results are doubtful; see the notes after them."], "channels": [{"reaction": "Co(acac)2 → Co(acac)(CH3) + CH3C(O)CHCO", "how": "C moves from C to Co, in a form in which a ligand has partly or wholly let go of the metal", "products_less_the_molecule": {"enthalpy_at_298_K_kJ_per_mol": {"ωB97M-V": 302.0, "PBE0-D3(BJ)": 307.5, "r²SCAN-D4": 301.5, "ωB97M(2)": 305.1}, "agreement": "They agree on its sign, and span 6 kJ/mol, or 2% of ωB97M-V's.", "the_same_in_plane_waves": {"rev-vdW-DF2": 278.8, "r²SCAN+rVV10": 305.2, "optB88-vdW": 279.9, "RPBE": 224.8}, "PBE0-D3(BJ)_entropy_at_298_K_and_1_bar_J_per_mol_K": 227}, "saddle": {"notes": "It's the lowest of 24 tries with the learned potential, refined in PBE0-D3(BJ). It was followed downhill to both sides in PBE0-D3(BJ). At the saddle these bonds of the molecule are already open: Co–O (3.31 Å). So it may join an isomer of the molecule to a complex of the products. The opening's own barrier wasn't calculated, which makes the rate a ceiling for this route, and another molecule's saddle may be of another kind. In ωB97M-V's enthalpy it lies below the separate products.", "over_the_molecule": {"enthalpy_at_298_K_kJ_per_mol": {"ωB97M-V": 250.3, "PBE0-D3(BJ)": 253.2, "r²SCAN-D4": 226.7, "ωB97M(2)": 246.8}, "agreement": "They agree on its sign, and span 27 kJ/mol, or 11% of ωB97M-V's.", "the_same_in_plane_waves": {"rev-vdW-DF2": 209.7, "r²SCAN+rVV10": 227.3, "optB88-vdW": 206.7, "RPBE": 206.6}, "PBE0-D3(BJ)_entropy_at_298_K_and_1_bar_J_per_mol_K": 26}, "in_PBE0-D3(BJ)": {"imaginary_wavenumber_cm⁻¹": 130, "breaking": [{"bond": "C–C", "length_Å": 2.596, "PBE0_order": 0.17}, {"bond": "Co–O", "length_Å": 1.999, "PBE0_order": 0.24}], "forming": [{"bond": "Co–C", "length_Å": 2.025, "PBE0_order": 0.52}], "atoms_Å": "Co 0.000 0.000 0.000; C -1.583 3.695 1.233; H -0.712 4.306 0.990; H -2.490 4.235 0.967; H -1.564 3.525 2.311; C -1.468 2.377 0.528; O -0.431 1.704 0.806; C -2.481 1.989 -0.357; H -3.306 2.673 -0.490; C -2.528 0.786 -1.072; C -3.702 0.515 -1.964; H -3.344 0.342 -2.981; H -4.423 1.330 -1.968; H -4.194 -0.403 -1.637; O -1.651 -0.127 -1.036; C 1.896 -0.091 -0.707; H 2.352 0.540 0.069; H 1.969 0.418 -1.670; H 2.495 -1.001 -0.756; C 0.530 -2.108 -1.605; O 0.666 -1.797 -2.704; C 0.308 -2.971 -0.582; H 0.297 -4.002 -0.919; C 0.075 -2.686 0.786; C -0.001 -3.847 1.729; H 0.890 -3.833 2.361; H -0.051 -4.805 1.215; H -0.865 -3.726 2.381; O -0.074 -1.547 1.265"}}, "ceiling_on_the_forward_rate_at_300_°C": {"log10_per_s_in_100_Pa_of_N2": {"ωB97M-V": -8.4, "PBE0-D3(BJ)": -8.6, "r²SCAN-D4": -6.2, "ωB97M(2)": -8.0}, "in_ωB97M-V": {"at_high_pressure": {"log10_per_s": -8.4, "Arrhenius_energy_kJ_per_mol": 256, "log10_of_the_prefactor_per_s": 15.0}, "log10_of_the_share_of_10_Pa_of_this_reactant_that_this_step_alone_would_split_at_equilibrium": -5.7}}}, {"reaction": "Co(acac)2 → Co(CH3C(O)CHCO)(acac) + CH3", "how": "a covalent bond breaks", "products_less_the_molecule": {"enthalpy_at_298_K_kJ_per_mol": {"ωB97M-V": 357.8, "PBE0-D3(BJ)": 340.8, "r²SCAN-D4": 295.9, "ωB97M(2)": 344.3}, "agreement": "They agree on its sign, and span 62 kJ/mol, or 17% of ωB97M-V's.", "the_same_in_plane_waves": {"rev-vdW-DF2": 271.0, "r²SCAN+rVV10": 297.8, "optB88-vdW": 268.8, "RPBE": 245.2}, "PBE0-D3(BJ)_entropy_at_298_K_and_1_bar_J_per_mol_K": 171}, "ceiling_on_the_forward_rate_at_300_°C": {"log10_per_s_in_100_Pa_of_N2": {"ωB97M-V": -13.5, "PBE0-D3(BJ)": -11.9, "r²SCAN-D4": -7.8, "ωB97M(2)": -12.2}, "in_ωB97M-V": {"at_high_pressure": {"log10_per_s": -13.5, "Arrhenius_energy_kJ_per_mol": 360, "log10_of_the_prefactor_per_s": 19.3}, "log10_of_the_share_of_10_Pa_of_this_reactant_that_this_step_alone_would_split_at_equilibrium": -9.7}}}, {"reaction": "Co(acac)2 → Co(acac) + acac", "how": "a ligand leaves the metal", "products_less_the_molecule": {"enthalpy_at_298_K_kJ_per_mol": {"ωB97M-V": 439.8, "PBE0-D3(BJ)": 443.5, "r²SCAN-D4": 434.1, "ωB97M(2)": 424.7}, "agreement": "They agree on its sign, and span 19 kJ/mol, or 4% of ωB97M-V's.", "the_same_in_plane_waves": {"rev-vdW-DF2": 390.7, "r²SCAN+rVV10": 437.6, "optB88-vdW": 391.3, "RPBE": 352.8}, "PBE0-D3(BJ)_entropy_at_298_K_and_1_bar_J_per_mol_K": 212}, "ceiling_on_the_forward_rate_at_300_°C": {"log10_per_s_in_100_Pa_of_N2": {"ωB97M-V": -19.2, "PBE0-D3(BJ)": -19.5, "r²SCAN-D4": -18.7, "ωB97M(2)": -17.8}, "in_ωB97M-V": {"at_high_pressure": {"log10_per_s": -19.2, "Arrhenius_energy_kJ_per_mol": 439, "log10_of_the_prefactor_per_s": 20.9}, "log10_of_the_share_of_10_Pa_of_this_reactant_that_this_step_alone_would_split_at_equilibrium": -12.4}}}], "these_channels_together": {"conditions": "10 Pa of the vapour in 100 Pa of N2. In ωB97M-V at 300 °C the fastest is Co(acac)2 → Co(acac)(CH3) + CH3C(O)CHCO, which has only a ceiling. It's for single molecules, with no oligomer counted.", "fastest_of_them_at_300_°C": "the same in every method", "log10_of_the_ceiling_on_the_forward_rate_per_s": {"100 °C": {"ωB97M-V": -20.8, "PBE0-D3(BJ)": -21.4, "r²SCAN-D4": -20.5, "ωB97M(2)": -21.0}, "200 °C": {"ωB97M-V": -13.3, "PBE0-D3(BJ)": -13.6, "r²SCAN-D4": -11.6, "ωB97M(2)": -12.9}, "300 °C": {"ωB97M-V": -8.4, "PBE0-D3(BJ)": -8.6, "r²SCAN-D4": -6.2, "ωB97M(2)": -8.0}, "400 °C": {"ωB97M-V": -4.9, "PBE0-D3(BJ)": -5.1, "r²SCAN-D4": -3.0, "ωB97M(2)": -4.6}}, "spread_across_methods_in_powers_of_ten": {"100 °C": 0.9, "200 °C": 2.0, "300 °C": 2.4, "400 °C": 2.1}, "°C_at_which_the_ceiling_on_the_forward_rate_reaches_0.01_per_s": {"ωB97M-V": 515, "PBE0-D3(BJ)": 520, "r²SCAN-D4": 435, "ωB97M(2)": 505}, "°C_at_which_Co(acac)2 → Co(acac)(CH3) + CH3C(O)CHCO_alone_would_split_1%_of_10_Pa_of_its_reactant_at_equilibrium": {"ωB97M-V": 510, "PBE0-D3(BJ)": 525, "r²SCAN-D4": 510, "ωB97M(2)": 520}}, "species": [{"species": "Co(acac)2", "spin_in_ωB97M-V": "quartet", "spins_relaxed_in_DFT": ["doublet", "quartet"], "other_low_spins'_electronic_energies_over_it_kJ_per_mol": {"doublet": {"ωB97M-V": 42.2, "PBE0-D3(BJ)": 52.7, "r²SCAN-D4": 17.2, "ωB97M(2)": 10.4}}, "in_PBE0-D3(BJ)": {"ligands": [{"ligand": "acac", "count": 2, "distances_Å": {"Co–O": [1.932, 1.932]}, "summed_bond_order": 0.62, "intrinsic_charge_e": -0.68}], "centre's_charge_e": {"intrinsic": 1.36, "Bader": 1.41}, "dipole_moment_D": 0.01, "highest_filled_level_eV": -6.49, "orbital_gap_eV": 5.32, "zero_point_energy_kJ_per_mol": 593.3, "entropy_at_298_K_J_per_mol_K": 562, "atoms_Å": "Co 0.000 0.000 0.000; C -1.076 3.716 1.631; H -0.128 4.234 1.469; H -1.900 4.396 1.426; H -1.102 3.418 2.681; C -1.113 2.487 0.773; O -0.174 1.660 0.972; C -2.149 2.338 -0.157; H -2.879 3.132 -0.209; C -2.323 1.255 -1.026; C -3.493 1.254 -1.964; H -3.127 1.176 -2.989; H -4.109 2.145 -1.865; H -4.102 0.368 -1.773; O -1.568 0.240 -1.103; C 3.665 -1.332 -1.554; H 4.254 -0.437 -1.345; H 3.400 -1.300 -2.613; H 4.267 -2.217 -1.358; C 2.410 -1.294 -0.736; O 1.669 -0.284 -0.929; C 2.147 -2.341 0.156; H 2.877 -3.136 0.209; C 1.026 -2.450 0.986; C 0.901 -3.642 1.887; H 0.828 -3.301 2.921; H 1.739 -4.330 1.791; H -0.028 -4.167 1.657; O 0.074 -1.616 1.056"}}, {"species": "Co(acac)", "spin_in_ωB97M-V": "triplet", "spins_relaxed_in_DFT": ["singlet", "triplet", "quintet"], "other_low_spins'_electronic_energies_over_it_kJ_per_mol": {"quintet": {"ωB97M-V": 46.6, "PBE0-D3(BJ)": 28.5, "r²SCAN-D4": 47.3, "ωB97M(2)": 60.4}, "broken-symmetry singlet": {"ωB97M-V": 54.8, "PBE0-D3(BJ)": 55.9, "r²SCAN-D4": 55.6, "ωB97M(2)": 41.3}}, "in_PBE0-D3(BJ)": {"ligands": [{"ligand": "acac", "count": 1, "distances_Å": {"Co–O": [1.869, 1.877]}, "summed_bond_order": 0.73, "intrinsic_charge_e": -0.69}], "centre's_charge_e": {"intrinsic": 0.69, "Bader": 0.74}, "atoms_Å": "Co 0.000 0.000 0.000; C 3.074 -2.250 -1.405; H 3.061 -3.271 -1.781; H 3.761 -2.183 -0.559; H 3.457 -1.583 -2.181; C 1.719 -1.773 -0.975; O 1.698 -0.575 -0.528; C 0.631 -2.650 -1.096; H 0.868 -3.624 -1.500; C -0.724 -2.449 -0.770; C -1.694 -3.568 -1.004; H -1.219 -4.454 -1.419; H -2.177 -3.827 -0.059; H -2.479 -3.228 -1.682; O -1.230 -1.388 -0.285"}}, {"species": "acac", "spin_in_ωB97M-V": "doublet", "in_PBE0-D3(BJ)": {"bond_lengths_Å": {"C–H": [1.08, 1.09], "C–C": [1.46, 1.5], "C–O": [1.22]}, "atoms_Å": "C 0.000 0.000 0.000; H -0.935 0.480 0.280; H 0.037 -1.022 0.381; H 0.848 0.515 0.453; C 0.118 0.008 -1.492; O -0.749 0.499 -2.202; C 1.276 -0.571 -2.166; H 1.235 -0.497 -3.248; C 2.431 -1.211 -1.556; C 3.485 -1.723 -2.500; H 3.055 -2.457 -3.186; H 4.295 -2.178 -1.937; H 3.875 -0.906 -3.112; O 2.542 -1.328 -0.346"}}, {"species": "Co(CH3C(O)CHCO)(acac)", "spin_in_ωB97M-V": "broken-symmetry triplet", "spins_relaxed_in_DFT": ["singlet", "triplet", "quintet"], "other_low_spins'_electronic_energies_over_it_kJ_per_mol": {"singlet": {"ωB97M-V": 47.8, "PBE0-D3(BJ)": 62.1, "r²SCAN-D4": 4.2, "ωB97M(2)": -87.1}}, "in_PBE0-D3(BJ)": {"ligands": [{"ligand": "acac", "count": 1, "distances_Å": {"Co–O": [1.906, 1.906]}, "summed_bond_order": 0.66, "intrinsic_charge_e": -0.63}, {"ligand": "CH3C(O)CHCO", "count": 1, "distances_Å": {"Co–C": [2.04], "Co–O": [1.914]}, "summed_bond_order": 0.79, "intrinsic_charge_e": -0.6}], "centre's_charge_e": {"intrinsic": 1.23, "Bader": 1.26}, "atoms_Å": "Co 0.000 0.000 0.000; C -0.632 -3.392 -2.347; H -0.569 -4.141 -1.556; H -1.421 -3.664 -3.045; H 0.328 -3.393 -2.867; C -0.849 -2.044 -1.731; O 0.023 -1.692 -0.878; C -1.955 -1.281 -2.122; H -2.611 -1.711 -2.864; C -2.282 -0.010 -1.640; C -3.502 0.683 -2.164; H -4.151 0.947 -1.328; H -4.053 0.074 -2.877; H -3.200 1.617 -2.643; O -1.621 0.641 -0.773; C 2.228 1.429 3.105; H 1.470 1.944 3.699; H 2.480 0.509 3.635; H 3.113 2.056 3.021; C 1.651 1.083 1.775; O 0.603 0.343 1.784; C 2.218 1.538 0.594; H 3.102 2.163 0.562; C 1.581 1.142 -0.599; O 1.750 1.315 -1.765"}}, {"species": "CH3", "spin_in_ωB97M-V": "doublet", "in_PBE0-D3(BJ)": {"bond_lengths_Å": {"C–H": [1.08]}, "atoms_Å": "C 0.000 0.000 0.000; H 0.208 0.568 0.894; H -0.318 -1.029 0.076; H 0.110 0.460 -0.970"}}, {"species": "Co(acac)(CH3)", "spin_in_ωB97M-V": "quartet", "spins_relaxed_in_DFT": ["doublet", "quartet"], "other_low_spins'_electronic_energies_over_it_kJ_per_mol": {"broken-symmetry doublet": {"ωB97M-V": 79.0, "PBE0-D3(BJ)": 83.3, "r²SCAN-D4": 54.5, "ωB97M(2)": 62.2}}, "in_PBE0-D3(BJ)": {"ligands": [{"ligand": "CH3", "count": 1, "distances_Å": {"Co–C": [1.967]}, "summed_bond_order": 0.71, "intrinsic_charge_e": -0.54}, {"ligand": "acac", "count": 1, "distances_Å": {"Co–O": [1.929, 1.929]}, "summed_bond_order": 0.58, "intrinsic_charge_e": -0.68}], "centre's_charge_e": {"intrinsic": 1.22, "Bader": 1.17}, "atoms_Å": "Co 0.000 0.000 0.000; C 1.821 0.727 0.163; H 1.990 1.225 1.122; H 2.022 1.458 -0.628; H 2.569 -0.068 0.068; C -3.968 1.383 -0.151; H -4.047 1.550 -1.227; H -4.907 0.980 0.223; H -3.779 2.354 0.310; C -2.805 0.479 0.120; O -1.683 0.891 -0.306; C -3.017 -0.728 0.795; H -4.028 -0.956 1.098; C -2.031 -1.679 1.080; C -2.416 -2.950 1.773; H -1.835 -3.045 2.692; H -2.148 -3.797 1.138; H -3.477 -2.994 2.007; O -0.801 -1.568 0.789"}}, {"species": "CH3C(O)CHCO", "spin_in_ωB97M-V": "singlet", "in_PBE0-D3(BJ)": {"bond_lengths_Å": {"C–H": [1.08, 1.09], "C–C": [1.32, 1.47, 1.51], "C–O": [1.15, 1.21]}, "atoms_Å": "C 0.000 0.000 0.000; H -0.542 -0.841 -0.424; H 0.526 0.530 -0.798; H 0.750 -0.366 0.705; C -0.971 0.925 0.684; O -2.165 0.742 0.661; C -0.413 2.088 1.390; H -1.083 2.780 1.883; C 0.881 2.327 1.450; O 2.015 2.519 1.491"}}], "relaxed_again_in_plane_waves": {"method": "From the same search, relaxed in rev-vdW-DF2 with the spin held, and with vibrations by finite differences. Its entropy is harmonic, at 1 bar, with softer modes raised to 50 cm⁻¹.", "species": [{"species": "Co(acac)2", "in_rev-vdW-DF2": {"spin": "doublet", "entropy_at_298_K_J_per_mol_K": 561, "wavenumbers_cm⁻¹_(imaginary_as_negative)": "30 51 78 79 84 86 108 142 154 162 167 178 214 257 263 273 313 356 373 409 450 465 481 527 528 608 648 659 676 682 705 771 774 932 937 940 942 1002 1004 1005 1008 1016 1016 1017 1023 1167 1173 1279 1282 1337 1348 1348 1350 1351 1385 1420 1421 1421 1421 1421 1426 1435 1441 1506 1512 1520 1522 2953 2953 2953 2954 3009 3010 3010 3010 3050 3050 3050 3050 3112 3113"}, "other_low_spins'_electronic_energies_over_it_kJ_per_mol": {"quartet": {"rev-vdW-DF2": 35.3, "r²SCAN+rVV10": -16.4, "optB88-vdW": 32.1, "RPBE": 2.7}}}]}, "notes_on_the_results": {"doubts": ["In ωB97M-V, Co(CH3C(O)CHCO)(acac) is a mixture of spins (⟨S²⟩ is 2.60, against 2.00 for a pure triplet), and its energy isn't corrected for that.", "The methods disagree on the spin of Co(CH3C(O)CHCO)(acac): the singlet is lower in ωB97M(2). Every value is for the triplet."]}, "run_times": ["search over shapes, conformers and spins, with the learned potential OrbMol-v2, 2 runs (25 to 29 atoms): 210 to 317 s each on 16 vCPUs (AMD EPYC, Intel Xeon).", "rev-vdW-DF2 relaxations and vibrations in plane waves, in the DFT code (29 atoms): 3,257 s on 16 vCPUs (AMD EPYC).", "single points in four functionals in plane waves, in the DFT code, 7 runs (19 to 29 atoms): 122 to 268 s each on 16 vCPUs (AMD EPYC).", "PBE0-D3(BJ) relaxations and vibrations, in the DFT code, 2 runs (25 to 29 atoms): 1,706 to 2,363 s each on 16 vCPUs (AMD EPYC).", "single points in four functionals, with PBE0's charges and bond orders, in the DFT code, 5 runs (25 to 29 atoms): 402 to 651 s each on 16 vCPUs (AMD EPYC).", "survey of the ways to fall apart, with the learned potential OrbMol-v2 (29 atoms): 79 s on 16 vCPUs (AMD EPYC).", "search over shapes, conformers and spins, with the learned potential OrbMol-v2, 5 runs (4 to 19 atoms): 16 to 80 s each on 4 vCPUs (AMD EPYC, Intel Xeon).", "PBE0-D3(BJ) relaxations and vibrations, in the DFT code, 2 runs (15 to 19 atoms): 683 to 1,017 s each on 8 vCPUs (AMD EPYC).", "single points in four functionals, with PBE0's charges and bond orders, in the DFT code, 5 runs (15 to 19 atoms): 324 to 610 s each on 8 vCPUs (AMD EPYC).", "single points in four functionals in plane waves, in the DFT code, 4 runs (4 to 15 atoms): 67 to 478 s each on 8 vCPUs (AMD EPYC).", "PBE0-D3(BJ) relaxations and vibrations, in the DFT code, 3 runs (4 to 14 atoms): 8 to 58 s each on 4 vCPUs (AMD EPYC).", "single points in four functionals, with PBE0's charges and bond orders, in the DFT code, 3 runs (4 to 14 atoms): 8 to 64 s each on 4 vCPUs (AMD EPYC).", "search for a saddle point, with the learned potential OrbMol-v2 (29 atoms): 290 s on 16 vCPUs (Intel Xeon).", "single points in four functionals in plane waves, in the DFT code, in which at least one calculation stopped for want of memory (19 atoms): 187 s on 8 vCPUs (AMD EPYC).", "PBE0-D3(BJ) saddle search and vibrations, in the DFT code (29 atoms): 1,582 s on 16 vCPUs (AMD EPYC)."]}